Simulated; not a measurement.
{"formula": "CsHgScCl6", "space_group": "P312", "property": "refractive index and optical absorption", "method": {"name": "r²SCAN+rVV10 by independent particles, moved to HSE06's gap, without excitons, local fields, phonons or spin–orbit coupling", "program": "dft", "known_error": "In our tests on 54 crystals with direct gaps over 1.2 eV, it missed the refractive index measured below the gap by 3% on average, while Abbe numbers were about a quarter too high, and absorption near the edge was often only half the measured."}, "notes": ["If p, d or f levels of Hg form a band edge, spin–orbit coupling mixes them, which can brighten a weak or forbidden transition, though not one that parity forbids, and can shrink the spread between polarisations.", "The onsets rest on HSE06's gap, which is too narrow in such halides, and leave out excitons, which lower a real edge and so take back part of that error. In our tests on five, that gap lay from 1.5 eV under the measured edge of absorption to 0.3 above it.", "The remaining notes are on the crystal's structure and ground state.", "The gap of a halide in r²SCAN+rVV10 is typically 25 to 35% too narrow, by our tests."], "caution": "Some of these results are doubtful; see the notes after them.", "structure": {"cell": {"a": 6.722, "c": 7.629}, "sites": [["Cs", "1a", 0, 0, 0], ["Hg", "1d", "1/3", "2/3", 0.5], ["Sc", "1f", "2/3", "1/3", 0.5], ["Cl", "6l", 0.382, 0.0199, 0.3068]], "relaxed_in": "r²SCAN+rVV10", "starting_structure": "a calculated one from the Alexandria database"}, "values": {"refractive_index_at_long_wavelengths": 1.73, "electronic_permittivity": 3.01, "refractive_index_at_589_nm": 1.77, "refractive_index_at_589_nm_by_polarisation": {"across c": 1.79, "along c": 1.75}, "birefringence_at_long_wavelengths": 0.03, "birefringence_at_589_nm": 0.039, "abbe_number": 25, "onset_of_direct_absorption_at_1_per_μm_eV": 4.13, "onset_above_band_gap_eV": 0.06, "onset_of_direct_absorption_at_10_per_μm_eV": 4.87, "direct_absorption_at_589_nm_per_μm": 0, "efficiency_of_an_ideal_solar_cell_0.5_μm_thick_by_direct_absorption_percent": 0.0}, "ground_state": {"method": "r²SCAN+rVV10", "program": "dft", "energy_above_hull_meV_per_atom": 59, "magnetic_order": "none"}, "notes_on_the_results": {"notes": ["Every transition is moved up by 0.92 eV, which makes the least direct gap 4.08 eV, as in HSE06. That is also its band gap, to within 0.02 eV.", "The transition across r²SCAN+rVV10's least direct gap, at Γ, is weak: its Kane energy 2|p|²/m is 0.25 eV, as a mean over polarisations (0.37 across c and 0.00 along c). That is summed over the 2 transitions within about 0.03 eV of the lowest. The first transition at that point whose mean Kane energy is 1 eV or more lies 0.68 eV higher.", "Some polarisation reaches 1 per μm at 4.11 eV, but from 4.58 to 4.74 eV none does, and only at 4.89 eV do they all. By axis, it is first reached at 4.11 eV across c and 4.89 eV along c. In between, the strongest absorption falls back to 0.00 per μm, at 4.68 eV.", "Up to 11 eV, the mean ε₂, smoothed by 0.1 eV, has 9 peaks, of which the lowest in energy and the most prominent are 0.24 at 4.4 eV, 3.1 at 5.1 eV, 3.4 at 6.7 eV and 3.2 at 8.1 eV.", "A weaker band lies below the main absorption, and the onset at 1 per μm may be either's."]}, "run_times": {"this_property": ["HSE06 single point with band energies (9 atoms, 3×3×3 k-mesh, bands at 5 k-points): 12 s on 16 vCPUs (AMD EPYC).", "r²SCAN+rVV10 single point with independent-particle optics (9 atoms, 81 k-points, 98 bands, k·p interpolation between the k-points): 60 s on 4 vCPUs (Intel Xeon).", "r²SCAN+rVV10 single point with independent-particle optics (9 atoms, 81 k-points, 1 k-point for the optics, 27 empty bands): 45 s on 4 vCPUs (Intel Xeon).", "Together these used 10 vCPU-minutes."]}}